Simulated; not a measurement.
{"formula": "MoNi5Zn4", "space_group": "P4/mmm", "property": "Bader charges", "method": {"name": "r²SCAN, with Bader's analysis of the density", "program": "our DFT code", "known_error": "In our tests on over 100 crystals, our DFT code's and VASP's mean charges of an element differed by 0.01 e in the median, and by about 0.3 e at most, in perchlorates, where our DFT code's match a calculation with all the electrons."}, "notes": ["Sites are numbered by element in the order of the structure's list, and are given only where an element's atoms differ by 0.05 e or more.", "A Bader charge is not an oxidation state: in a salt it's usually smaller, and in an alloy it also counts how the atoms share the space.", "Our own script averages the atoms' charges, and gives any maximum of the density on a bond between two like atoms of a non-metal or metalloid to those atoms.", "Electrons between the atoms, as in an electride, count as an atom's unless the density has a maximum there."], "structure": {"cell": {"a": 2.656, "c": 16.759}, "sites": [["Mo", "1a", 0, 0, 0], ["Ni", "1d", 0.5, 0.5, 0.5], ["Ni", "2h", 0.5, 0.5, 0.1092], ["Ni", "2h", 0.5, 0.5, 0.305], ["Zn", "2g", 0, 0, 0.208], ["Zn", "2g", 0, 0, 0.4026]], "relaxed_in": "r²SCAN", "starting_structure": "a calculated one from the Alexandria database"}, "values": {"mean_charges_e": {"Mo": 0.5, "Ni": -0.28, "Zn": 0.22}, "charges_of_unlike_sites_e": {"Ni1": -0.23, "Ni2": -0.35, "Ni3": -0.23}, "mean_basin_volumes_Å3": {"Mo": 13.8, "Ni": 12.0, "Zn": 11.1}}, "ground_state": {"method": "r²SCAN", "program": "our DFT code", "energy_above_hull_meV_per_atom": 11, "magnetic_order": "none"}, "run_times": {"this_property": ["Our DFT code, r²SCAN single point with Bader charges (10 atoms, 676 k-points): 34 s on 4 vCPUs (AMD EPYC)."]}}